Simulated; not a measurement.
{"formula": "CuMoO4", "space_group": "P-1", "property": "magnetic ordering temperature, exchange couplings and magnons", "method": {"name": "r²SCAN linear response, with a classical Monte Carlo", "program": "The DFT code and UppASD 6.0.2"}, "notes": ["These values belong to the calculated collinear order, which may well not be the real one, and another order would have others.", "The spins are turned slightly, with all the electrons free to relax, and the energy is mapped on E = −Σ J e·e over pairs of unit vectors, so a positive J favours parallel spins.", "The model leaves out anisotropy, which can hold a collinear order against a small gain.", "The Curie–Weiss temperature is much rougher than an ordering temperature, and can have the wrong sign where couplings compete.", "A coupling's neighbours are the number of such pairs that an atom of its first site has, on average.", "An element's sites are numbered as they come in the structure.", "The remaining notes are on the crystal's structure and ground state.", "A real form can lie above another if it is made at high pressure or temperature. DFT can also misrank two forms, as r²SCAN puts rutile above anatase, and hcp Co above bcc.", "r²SCAN can choose the wrong magnetic order, or give one to a crystal that really has none."], "caution": "Some of these results are doubtful; see the notes after them.", "structure": {"cell": {"a": 6.279, "b": 8.024, "c": 9.736, "alpha": 103.88, "beta": 103.19, "gamma": 94.81}, "sites": [["Cu", "2i", 0.0721, 0.4723, 0.1668], ["Cu", "2i", 0.217, 0.2351, 0.935], ["Cu", "2i", 0.4047, 0.8043, 0.4947], ["Mo", "2i", 0.0834, 0.1212, 0.3892], ["Mo", "2i", 0.2861, 0.8774, 0.1494], ["Mo", "2i", 0.4334, 0.4601, 0.725], ["O", "2i", 0.0043, 0.0738, 0.7727], ["O", "2i", 0.0442, 0.2837, 0.3067], ["O", "2i", 0.0611, 0.7046, 0.0218], ["O", "2i", 0.1384, 0.8914, 0.5252], ["O", "2i", 0.198, 0.4547, 0.7958], ["O", "2i", 0.2941, 0.0243, 0.0499], ["O", "2i", 0.291, 0.6572, 0.3015], ["O", "2i", 0.3193, 0.2437, 0.5583], ["O", "2i", 0.3457, 0.4121, 0.1146], ["O", "2i", 0.3749, 0.0314, 0.3442], ["O", "2i", 0.3958, 0.6023, 0.6196], ["O", "2i", 0.4729, 0.2224, 0.86]], "relaxed_in": "r²SCAN", "starting_structure": "a measured one from the Crystallography Open Database"}, "values": {"neel_temperature_K": 14, "mean_field_temperature_K": 169, "curie_weiss_temperature_K": -109, "model_keeps_the_order": false, "magnon_bandwidth_meV": null, "mean_spins_with_what_they_induce_μB": {"Cu1": 0.87, "Cu2": 0.98, "Cu3": 0.89}, "chief_couplings": [{"pair": "Cu1–Cu2", "distance_Å": 2.95, "neighbours": 1, "spins": "opposed", "J_meV": -4.7}, {"pair": "Cu1–Cu2", "distance_Å": 3.29, "neighbours": 1, "spins": "parallel", "J_meV": 0.02}, {"pair": "Cu3–Cu3", "distance_Å": 3.24, "neighbours": 1, "spins": "opposed", "J_meV": -0.04}, {"pair": "Cu1–Cu1", "distance_Å": 3.31, "neighbours": 1, "spins": "opposed", "J_meV": -0.07}, {"pair": "Cu1–Cu3", "distance_Å": 3.69, "neighbours": 1, "spins": "opposed", "J_meV": -40.9}, {"pair": "Cu1–Cu3", "distance_Å": 5.63, "neighbours": 1, "spins": "parallel", "J_meV": 0.41}, {"pair": "Cu2–Cu3", "distance_Å": 5.25, "neighbours": 1, "spins": "parallel", "J_meV": -0.47}, {"pair": "Cu2–Cu3", "distance_Å": 6.02, "neighbours": 1, "spins": "parallel", "J_meV": 0.6}, {"pair": "Cu2–Cu3", "distance_Å": 6.02, "neighbours": 1, "spins": "parallel", "J_meV": 0.3}]}, "measured": ["The measured magnetic order is antiferromagnetic, doubling the 9.7 Å axis, at 0.4 K, by neutron diffraction, on a polycrystal (Haravifard et al., arXiv:1107.0352, 2011).", "The measured Néel temperature is about 1.75 K, by heat capacity, on a polycrystal (Haravifard et al., arXiv:1107.0352, 2011).", "A real order can be non-collinear, or repeat over a longer distance than any of the few arrangements that are calculated."], "ground_state": {"method": "r²SCAN", "program": "dft", "energy_above_hull_meV_per_atom": 16, "magnetic_order": "antiferromagnetic", "kind_of_order_is_decided_in_this_method": false}, "notes_on_the_results": {"notes": ["In this calculation it is an insulator.", "All of one atom's couplings add up to: Cu1 +48.4, Cu2 +5.17, Cu3 +43.9 meV. In such a sum each counts as positive where it favours this order. The model fades them out between 7 and 14 Å, and each sum is of the faded ones, though the chief couplings are given whole. In the model, parallel spins lie 31 meV per spin above this order, with the structure held.", "Cooled in UppASD, the model ends in a spiral or canted state, 0.15 meV per spin below this order. That gain is 0.9% of the cooled state's energy. In that state the Cu2–Cu3 pairs at 5.25 Å that are parallel in this order have a mean cosine of +0.15, and the Cu2–Cu2 pairs at 5.56 Å that are opposed in this order have a mean cosine of +0.85.", "In a classical Monte Carlo (UppASD) the cooled state orders at 14 K, against 169 K in mean field. That state isn't the collinear order that was calculated, but is nearly level with it and has no net moment either, so its temperatures are taken for the crystal's.", "The response is on a k-mesh of 45 points, with a smearing of 0.05 eV.", "With the same couplings, quantum spins that all had one S would have mean-field and Curie–Weiss temperatures (S + 1)/S times as large as these classical ones. But the model's moments differ in size, and if the real spins do too, no such factor holds.", "On Cu, r²SCAN's magnons are probably too high, as Sr₂CuO₂Cl₂'s are by nearly half.", "The remaining notes are on the crystal's structure and ground state.", "The crystal lies 16 meV per atom above another structure of this formula, a measured one (COD 1535336) in space group P-1 too but with its atoms arranged differently.", "The magnetic order is undecided, since the lowest states are too close to rank with confidence.", "The gap depends on the order: in r²SCAN and on the same k-points, another state, with a net moment of 0.3 μB per formula unit, has a gap that is 0.06 eV narrower.", "Without a U, the gap in r²SCAN of a compound with moments on an open d shell can be several times too narrow."]}, "run_times": {"this_property": ["r²SCAN single point (36 atoms, 45 k-points, spin-polarised, light settings): 51 s on 16 vCPUs (AMD EPYC).", "r²SCAN single point with exchange couplings (36 atoms, 45 k-points, spin-polarised): 8.6 min on 16 vCPUs (Intel Xeon).", "UppASD, classical Heisenberg Monte Carlo temperature scan with the model's ground state (6 spins and 427 couplings per cell, supercells of some thousands of spins): 21 min on 2 vCPUs (AMD EPYC).", "Together these used 3.2 vCPU-hours."]}}